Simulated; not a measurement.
{"formula": "BaCeS3", "space_group": "Pnma", "property": "band gap", "method": {"name": "HSE06, without phonons or spin–orbit coupling, but for the values that name the coupling", "program": "dft", "known_error": "In our three tests on gaps that end in an empty f level, HSE06 without spin–orbit coupling lay 0 to 1.1 eV above the measured optical gap."}, "notes": ["HSE06's band edges were sought on its k-mesh, at points where the ground state's bands lie at or near their edges, and where its own levels pointed to a narrower gap. So a place that symmetry doesn't fix is usually taken from those bands, and is only rough.", "The change that spin–orbit coupling makes to the gap is from HSE06 made self-consistent with it.", "Coordinates of k are in the reciprocal axes of the conventional cell.", "The remaining notes are on the crystal's structure and ground state.", "r²SCAN leaves the 4f electron of trivalent Ce at the Fermi level, which can make an insulator a metal. A partly filled 4f shell has several states in r²SCAN, and a calculation can end in one that is up to 0.1 eV per atom above the lowest."], "caution": "The crystal's structure or ground state is in some doubt; see the notes after the results.", "structure": {"cell": {"a": 7.536, "b": 10.393, "c": 7.211}, "sites": [["Ba", "4c", 0.065, 0.25, 0.4813], ["Ce", "4a", 0, 0, 0], ["S", "4c", 0.4764, 0.25, 0.5922], ["S", "8d", 0.2012, 0.5484, 0.6989]], "relaxed_in": "r²SCAN+rVV10", "starting_structure": "a calculated one from the Alexandria database"}, "values": {"band_gap_eV": 2.16, "gap_type": "indirect", "valence_top_at": "zone-boundary point k = (0.5, 0, 0.5)", "conduction_bottom_at": "Γ", "least_direct_gap_eV": 2.21, "least_direct_gap_at": "near k = (0.25, 0, 0)", "band_gap_with_spin_orbit_eV": 2.04, "least_direct_gap_with_spin_orbit_eV": 2.08}, "ground_state": {"method": "r²SCAN+rVV10", "program": "dft", "energy_above_hull_meV_per_atom": 19, "band_gap_eV": 1.37, "magnetic_order": "none"}, "notes_on_the_results": {"notes": ["The remaining notes are on the crystal's structure and ground state.", "Its Ce comes out tetravalent, with no moment, which is doubtful in a compound without N, O, F or Cl: in our tests Ce was trivalent in all 30 such compounds that had a gap and a measured structure, though most of their formulas ask for that. So the real crystal, if it exists, may have moments on Ce, and then a narrower gap or none, whatever the method's usual error."]}, "run_times": {"this_property": ["HSE06 single point with band energies (20 atoms, 36 k-points, bands at 7 k-points): 5.2 min on 32 vCPUs (Intel Xeon).", "HSE06 single point with band energies (20 atoms, 8 k-points, bands at 5 k-points): 2.1 min on 16 vCPUs (AMD EPYC).", "r²SCAN+SOC single point with band energies (20 atoms, 18 k-points, with a search for the band edges over many further k-points): 17 s on 16 vCPUs (AMD EPYC).", "HSE06+SOC single point with band energies (20 atoms, 8 k-points, bands at 1 k-point): 11 min on 32 vCPUs (Intel Xeon).", "r²SCAN single point, 2 runs (20 atoms): 30 s (24 k-points) and 53 s (72 k-points) on 4 vCPUs (Intel Xeon).", "r²SCAN single point with band energies, 2 runs (20 atoms, 24 k-points): 7 s (bands at 16 k-points) and 12 s (bands at 43 k-points) on 16 vCPUs (AMD EPYC).", "Together these used 9.5 vCPU-hours."]}}